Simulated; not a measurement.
{"formula": "Ba2PdGe", "space_group": "Amm2", "property": "Bader charges", "method": {"name": "r²SCAN, with Bader's analysis of the density", "program": "our DFT code", "known_error": "In our tests on over 100 crystals, our DFT code's and VASP's mean charges of an element differed by 0.01 e in the median, and by about 0.3 e at most, in perchlorates, where our DFT code's match a calculation with all the electrons."}, "notes": ["A Bader charge is not an oxidation state: in a salt it's usually smaller, and in an alloy it also counts how the atoms share the space.", "Our own script averages the atoms' charges, and gives any maximum of the density on a bond between two like atoms of a non-metal or metalloid to those atoms.", "Electrons between the atoms, as in an electride, count as an atom's unless the density has a maximum there."], "caution": "The crystal's structure or ground state is in some doubt; see the notes after the results.", "structure": {"cell": {"a": 4.702, "b": 5.046, "c": 10.951}, "sites": [["Ba", "2a", 0, 0, 0], ["Ba", "2b", 0.5, 0, 0.2939], ["Pd", "2a", 0, 0, 0.6912], ["Ge", "2b", 0.5, 0, 0.604]], "relaxed_in": "r²SCAN", "starting_structure": "a calculated one from the Open Quantum Materials Database"}, "values": {"mean_charges_e": {"Ba": 1.14, "Pd": -1.15, "Ge": -1.14}, "mean_basin_volumes_Å3": {"Ba": 31.5, "Pd": 32.9, "Ge": 34.1}}, "ground_state": {"method": "r²SCAN", "program": "our DFT code", "energy_above_hull_meV_per_atom": 43, "magnetic_order": "none"}, "notes_on_the_results": {"notes": ["The remaining notes are on the crystal's structure and ground state.", "Another structure of this formula, one from Alexandria in space group R3m, lies 13 meV per atom below the crystal."]}, "run_times": {"this_property": ["Our DFT code, r²SCAN single point with Bader charges (4 atoms, 1,512 k-points): 47 s on 4 vCPUs (Intel Xeon)."]}}